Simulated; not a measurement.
{"formula": "LiTl2PdF6", "space_group": "I4/mmm", "property": "refractive index and optical absorption", "method": {"name": "r²SCAN by independent particles, moved to HSE06's gap, without excitons, local fields, phonons or spin–orbit coupling", "program": "dft", "known_error": "We have no test on magnets, and in our tests on 54 other crystals with direct gaps over 1.2 eV, it missed the refractive index measured below the gap by 3% on average."}, "notes": ["Spin–orbit coupling, which is left out, may change the gap and this spectrum.", "The onsets share the error of HSE06's gap. In our one test on a magnet of a 4d or 5d metal HSE06's gap was about 2 eV wider than the measured one, and in 44 magnetic insulators of 3d metals it missed by 0.7 eV on average.", "The remaining notes are on the crystal's structure and ground state.", "r²SCAN can choose the wrong magnetic order, or give one to a crystal that really has none."], "caution": "Some of these results are doubtful; see the notes after them.", "values": {"refractive_index_at_long_wavelengths": 1.9, "electronic_permittivity": 3.6, "refractive_index_at_589_nm": 1.98, "refractive_index_at_589_nm_by_polarisation": {"across c": 2.0, "along c": 1.93}, "birefringence_at_long_wavelengths": 0.049, "birefringence_at_589_nm": 0.063, "abbe_number": null, "onset_of_direct_absorption_at_1_per_μm_eV": 2.42, "onset_above_band_gap_eV": 0.23, "onset_of_direct_absorption_at_10_per_μm_eV": 2.85, "direct_absorption_at_589_nm_per_μm": 0, "efficiency_of_an_ideal_solar_cell_0.5_μm_thick_by_direct_absorption_percent": 11.5}, "structure": {"cell": {"a": 5.849, "c": 8.421}, "sites": [["Li", "2a", 0, 0, 0], ["Tl", "4d", 0, 0.5, 0.25], ["Pd", "2b", 0, 0, 0.5], ["F", "4e", 0, 0, 0.2374], ["F", "8h", 0.2617, 0.2617, 0]], "relaxed_in": "r²SCAN", "starting_structure": "a calculated one from the Open Quantum Materials Database"}, "ground_state": {"method": "r²SCAN", "program": "dft", "energy_above_hull_meV_per_atom": 47, "magnetic_order": "antiferromagnetic"}, "notes_on_the_results": {"notes": ["Every transition is moved up by 1.12 eV, which makes the least direct gap 2.19 eV, as in HSE06. That is also its band gap.", "The transition across r²SCAN's least direct gap is forbidden or nearly so: its Kane energy 2|p|²/m is under 0.01 eV. No transition at that point up to 3.0 eV higher has a mean Kane energy of 1 eV.", "Some polarisation reaches 1 per μm at 2.41 eV, and at 2.80 eV all of them do, a spread of 0.39 eV. By axis, it is first reached at 2.41 eV across c and 2.79 eV along c. In between, the strongest absorption falls back to 0.90 per μm, at 2.78 eV.", "Up to 9 eV, the mean ε₂, smoothed by 0.1 eV, has peaks of 0.82 at 2.9 eV, 2.6 at 5.5 eV and 6.8 at 7.0 eV.", "The mean index rises by 0.0392 from 656 to 486 nm, for an Abbe number of 24.9, which doesn't count, since the crystal absorbs at or near those wavelengths.", "Sunlight (AM1.5G) offers 10.8 mA/cm² above the band gap of 2.19 eV, of which a film 500 nm thick on a mirror, with no reflection at its front, absorbs 6.7. With only the radiative loss of a perfect absorber with that gap, a film's efficiency would be 11.5%. That is as uncertain as the absorption near the edge.", "The shift exceeds the gap that it corrects, so the strength of the absorption near the edge is uncertain. Where that absorption is strong, the index is uncertain too, even at long wavelengths. In a magnet one shift for all transitions is crude, and those within an ion's own shell, which colour many such crystals, are missing. With Tl, spin–orbit coupling could lower the edge by anything from almost nothing to about 1.2 eV, and no value from this spectrum is corrected for that. If p, d or f levels of Tl form a band edge, spin–orbit coupling mixes them, which can brighten a weak or forbidden transition, though not one that parity forbids, and can shrink the spread between polarisations.", "The remaining notes are on the crystal's structure and ground state.", "Without a U, the gap in r²SCAN of a compound with moments on an open d shell can be several times too narrow."]}, "run_times": {"this_property": ["HSE06 single point with band energies (20 atoms, 32 k-points, bands at 1 k-point, spin-polarised): 14 s on 16 vCPUs (AMD EPYC).", "r²SCAN single point with independent-particle optics (20 atoms, 150 k-points, 75-point k-mesh for the optics, 161 bands, k·p interpolation between the k-points, spin-polarised): 53 s on 16 vCPUs (Intel Xeon).", "r²SCAN single point with independent-particle optics (20 atoms, 150 k-points, 1 k-point for the optics, 37 empty bands, spin-polarised): 12 s on 16 vCPUs (AMD EPYC).", "Together these used 21 vCPU-minutes."]}}